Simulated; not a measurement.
{"formula": "Ca2PdAs2", "space_group": "C2/m", "property": "electric field gradients and quadrupole couplings", "method": {"name": "r²SCAN", "program": "dft", "known_error": "In our tests on 74 crystals, 83 quadrupole couplings of various elements lay typically 10% from the measured ones, and within 25% four times in five, though small ones can be far off."}, "notes": ["The gradients are for atoms at rest. Vzz is the tensor's principal value of largest size. A coupling is the size of eQVzz/h, for the isotope's tabulated quadrupole moment Q (Stone, IAEA, INDC(NDS)-0833, 2021). A site's number counts its element's sites in the structure's order."], "caution": "Some of these results are doubtful; see the notes after them.", "values": {"sites": {"Ca1": {"Vzz_1e21_V_per_m2": -1.4, "asymmetry": 0.7, "isotope": "43Ca", "quadrupole_coupling_size_MHz": 1.38, "highest_NQR_line_MHz": 0.281}, "Ca2": {"Vzz_1e21_V_per_m2": -1.66, "asymmetry": 0.25, "isotope": "43Ca", "quadrupole_coupling_size_MHz": 1.64, "highest_NQR_line_MHz": 0.35}, "Pd": {"Vzz_1e21_V_per_m2": null}, "As1": {"Vzz_1e21_V_per_m2": 20.7, "asymmetry": 0.35, "Vzz_axis": "towards a neighbouring As", "isotope": "75As", "quadrupole_coupling_size_MHz": 155, "highest_NQR_line_MHz": 79.3}, "As2": {"Vzz_1e21_V_per_m2": 26.5, "asymmetry": 0.27, "Vzz_axis": "towards a neighbouring As", "isotope": "75As", "quadrupole_coupling_size_MHz": 199, "highest_NQR_line_MHz": 101}}}, "structure": {"cell": {"a": 10.58, "b": 4.385, "c": 10.83, "beta": 117.16}, "sites": [["Ca", "4i", 0.0904, 0, 0.3999], ["Ca", "4i", 0.2981, 0, 0.8596], ["Pd", "4i", 0.4339, 0, 0.1866], ["As", "4i", 0.0333, 0, 0.9034], ["As", "4i", 0.3734, 0, 0.3891]], "relaxed_in": "r²SCAN", "starting_structure": "a calculated one from the Alexandria database"}, "ground_state": {"method": "r²SCAN", "program": "dft", "energy_above_hull_meV_per_atom": 53, "magnetic_order": "none"}, "notes_on_the_results": {"notes": ["In 10²¹ V/m², Vzz comes out as +15.8 (asymmetry 0.18) at Pd. That isn't given as a value, since it's what is left of large parts that cancel, on which our codes have disagreed.", "By Löwdin's projections, As1's p orbital along the axis of Vzz holds 1.03 electrons, and the two across it 1.43 each on average; As2's p orbital along the axis of Vzz holds 1.01 electrons, and the two across it 1.46 each on average. These counts move charge from anions to cations, so they compare only between sites with like neighbours, and to about 0.03 electron. In our tests such counts followed large changes of a gradient, but not always those of about 10%.", "At Ca1 and Ca2, a coarser mesh of k-points may change the gradient by up to a quarter, or by 0.04 × 10²¹ V/m² where it is small."]}, "run_times": {"this_property": ["r²SCAN single point with electric field gradients, 2 runs (10 atoms): 26 s (960 k-points) and 35 s (1,920 k-points) on 16 vCPUs (AMD EPYC).", "r²SCAN single point (10 atoms, 450 k-points): 19 s on 16 vCPUs (AMD EPYC).", "Together these used 21 vCPU-minutes."]}}